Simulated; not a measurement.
{"formula": "CsAlSiO4", "space_group": "Pna2_1", "property": "shifts of the vibrations at Γ with pressure", "method": {"name": "harmonic modes at Γ, from force constants by perturbation theory in r²SCAN, in cells with 2% less and more volume, with the shape and atoms relaxed", "program": "The DFT code, with our own scripts for the modes and their slopes", "known_error": "In our tests on 14 insulators without moments, half of 62 measured slopes, all under 10 cm⁻¹ per GPa, were met within 0.4, and nine in ten within 1.1."}, "notes": ["A Grüneisen parameter is −d ln ν/d ln V, and a slope is that times the frequency over the bulk modulus, both at zero pressure and 0 K.", "Under 50 cm⁻¹ neither a Grüneisen parameter nor a slope counts as a value, since a small error in the forces can change them much.", "In our tests, two codes' Grüneisen parameters differed by up to 0.15 for lines above 170 cm⁻¹, and mostly by up to 0.4 for those from 90 to 150, and none under 90 was compared. For a line near 90 cm⁻¹ that pressure softens fast, they were −5.9 and −4.4.", "Polar modes are taken at their transverse frequencies.", "The remaining notes are on the crystal's structure and ground state.", "The gap in r²SCAN is typically 20 to 30% too narrow, by our tests."], "structure": {"cell": {"a": 8.938, "b": 9.445, "c": 5.435}, "sites": [["Cs", "4a", 0.0007, 0.2017, 0], ["Al", "4a", 0.1833, 0.5842, -0.0087], ["Si", "4a", 0.19, 0.4154, 0.491], ["O", "4a", 0.0099, 0.4116, 0.4908], ["O", "4a", 0.2483, 1.0132, 0.7661], ["O", "4a", 0.2474, 0.7563, 0.9552], ["O", "4a", 0.2481, 0.9808, 0.2486]], "relaxed_in": "r²SCAN", "starting_structure": "a measured one from the Crystallography Open Database"}, "values": {"highest_mode_slope_cm-1_per_GPa": 7.7, "highest_mode_gruneisen_parameter": 0.33, "least_gruneisen_parameter_of_modes_from_50_cm-1": -1.3, "modes": [{"frequency_cm-1": 45, "symmetry": "A1", "allowed_in": "Raman and infrared", "gruneisen_parameter": null, "slope_cm-1_per_GPa": null, "kinetic_energy_and_motion": "Cs 49%, O 35%"}, {"frequency_cm-1": 45, "symmetry": "A2", "allowed_in": "Raman", "gruneisen_parameter": null, "slope_cm-1_per_GPa": null, "kinetic_energy_and_motion": "Cs 54%, O 40%"}, {"frequency_cm-1": 49, "symmetry": "B1", "allowed_in": "Raman and infrared", "gruneisen_parameter": null, "slope_cm-1_per_GPa": null, "kinetic_energy_and_motion": "Cs 100%"}, {"frequency_cm-1": 53, "symmetry": "B2", "allowed_in": "Raman and infrared", "gruneisen_parameter": 2.9, "slope_cm-1_per_GPa": 3.1, "kinetic_energy_and_motion": "Cs 95%"}, {"frequency_cm-1": 56, "symmetry": "A2", "allowed_in": "Raman", "gruneisen_parameter": 2.3, "slope_cm-1_per_GPa": 2.7, "kinetic_energy_and_motion": "Cs 56%, O 37%"}, {"frequency_cm-1": 57, "symmetry": "A1", "allowed_in": "Raman and infrared", "gruneisen_parameter": 3.0, "slope_cm-1_per_GPa": 3.5, "kinetic_energy_and_motion": "Cs 93%"}, {"frequency_cm-1": 58, "symmetry": "B1", "allowed_in": "Raman and infrared", "gruneisen_parameter": 3.5, "slope_cm-1_per_GPa": 4.2, "kinetic_energy_and_motion": "Cs 98%"}, {"frequency_cm-1": 60, "symmetry": "B2", "allowed_in": "Raman and infrared", "gruneisen_parameter": 0.8, "slope_cm-1_per_GPa": 1.0, "kinetic_energy_and_motion": "Cs 77%, O 20%"}, {"frequency_cm-1": 62, "symmetry": "A1", "allowed_in": "Raman and infrared", "gruneisen_parameter": 4.0, "slope_cm-1_per_GPa": 5.1, "kinetic_energy_and_motion": "Cs 51%, O 33%"}, {"frequency_cm-1": 64, "symmetry": "A2", "allowed_in": "Raman", "gruneisen_parameter": 4.0, "slope_cm-1_per_GPa": 5.2, "kinetic_energy_and_motion": "Cs 98%"}, {"frequency_cm-1": 70, "symmetry": "A2", "allowed_in": "Raman", "gruneisen_parameter": -0.1, "slope_cm-1_per_GPa": -0.1, "kinetic_energy_and_motion": "Cs 68%, O 28%"}, {"frequency_cm-1": 72, "symmetry": "B1", "allowed_in": "Raman and infrared", "gruneisen_parameter": 3.6, "slope_cm-1_per_GPa": 5.3, "kinetic_energy_and_motion": "O 41%, Cs 37%"}, {"frequency_cm-1": 75, "symmetry": "A1", "allowed_in": "Raman and infrared", "gruneisen_parameter": 3.7, "slope_cm-1_per_GPa": 5.8, "kinetic_energy_and_motion": "Cs 42%, O 40%"}, {"frequency_cm-1": 78, "symmetry": "A2", "allowed_in": "Raman", "gruneisen_parameter": 3.4, "slope_cm-1_per_GPa": 5.5, "kinetic_energy_and_motion": "O 56%, Cs 23%"}, {"frequency_cm-1": 81, "symmetry": "B2", "allowed_in": "Raman and infrared", "gruneisen_parameter": 4.0, "slope_cm-1_per_GPa": 6.6, "kinetic_energy_and_motion": "Cs 50%, O 30%"}, {"frequency_cm-1": 100, "symmetry": "A1", "allowed_in": "Raman and infrared", "gruneisen_parameter": 3.2, "slope_cm-1_per_GPa": 6.6, "kinetic_energy_and_motion": "O 85%"}, {"frequency_cm-1": 103, "symmetry": "B2", "allowed_in": "Raman and infrared", "gruneisen_parameter": 2.9, "slope_cm-1_per_GPa": 6.1, "kinetic_energy_and_motion": "O 80%, Cs 19%"}, {"frequency_cm-1": 106, "symmetry": "B1", "allowed_in": "Raman and infrared", "gruneisen_parameter": 3.0, "slope_cm-1_per_GPa": 6.6, "kinetic_energy_and_motion": "O 68%"}, {"frequency_cm-1": 113, "symmetry": "B2", "allowed_in": "Raman and infrared", "gruneisen_parameter": 0.5, "slope_cm-1_per_GPa": 1.1, "kinetic_energy_and_motion": "O 58%, Si 21%, Al 20%"}, {"frequency_cm-1": 126, "symmetry": "B2", "allowed_in": "Raman and infrared", "gruneisen_parameter": -1.3, "slope_cm-1_per_GPa": -3.4, "kinetic_energy_and_motion": "O 95%"}, {"frequency_cm-1": 140, "symmetry": "B1", "allowed_in": "Raman and infrared", "gruneisen_parameter": 3.3, "slope_cm-1_per_GPa": 9.4, "kinetic_energy_and_motion": "O 90%"}, {"frequency_cm-1": 149, "symmetry": "B2", "allowed_in": "Raman and infrared", "gruneisen_parameter": 1.9, "slope_cm-1_per_GPa": 5.9, "kinetic_energy_and_motion": "O 92%"}, {"frequency_cm-1": 162, "symmetry": "B2", "allowed_in": "Raman and infrared", "gruneisen_parameter": 0.3, "slope_cm-1_per_GPa": 1.1, "kinetic_energy_and_motion": "O 55%, Si 22%, Al 20%"}, {"frequency_cm-1": 189, "symmetry": "A1", "allowed_in": "Raman and infrared", "gruneisen_parameter": 0.41, "slope_cm-1_per_GPa": 1.6, "kinetic_energy_and_motion": "O 62%, Si 20%, Al 18%"}, {"frequency_cm-1": 196, "symmetry": "A2", "allowed_in": "Raman", "gruneisen_parameter": 0.31, "slope_cm-1_per_GPa": 1.2, "kinetic_energy_and_motion": "O 94%"}, {"frequency_cm-1": 220, "symmetry": "A1", "allowed_in": "Raman and infrared", "gruneisen_parameter": 2.02, "slope_cm-1_per_GPa": 9.1, "kinetic_energy_and_motion": "O 82%"}, {"frequency_cm-1": 222, "symmetry": "B1", "allowed_in": "Raman and infrared", "gruneisen_parameter": -0.02, "slope_cm-1_per_GPa": -0.1, "kinetic_energy_and_motion": "O 89%"}, {"frequency_cm-1": 231, "symmetry": "A1", "allowed_in": "Raman and infrared", "gruneisen_parameter": -0.12, "slope_cm-1_per_GPa": -0.6, "kinetic_energy_and_motion": "O 96%"}, {"frequency_cm-1": 253, "symmetry": "B1", "allowed_in": "Raman and infrared", "gruneisen_parameter": 0.15, "slope_cm-1_per_GPa": 0.8, "kinetic_energy_and_motion": "O 94%"}, {"frequency_cm-1": 255, "symmetry": "A2", "allowed_in": "Raman", "gruneisen_parameter": 0.1, "slope_cm-1_per_GPa": 0.5, "kinetic_energy_and_motion": "O 74%, Si 22%"}, {"frequency_cm-1": 269, "symmetry": "A2", "allowed_in": "Raman", "gruneisen_parameter": 0.21, "slope_cm-1_per_GPa": 1.2, "kinetic_energy_and_motion": "O 86%"}, {"frequency_cm-1": 286, "symmetry": "B1", "allowed_in": "Raman and infrared", "gruneisen_parameter": 0.53, "slope_cm-1_per_GPa": 3.1, "kinetic_energy_and_motion": "O 74%, Si 18%"}, {"frequency_cm-1": 310, "symmetry": "A2", "allowed_in": "Raman", "gruneisen_parameter": 0.03, "slope_cm-1_per_GPa": 0.2, "kinetic_energy_and_motion": "O 70%, Al 22%"}, {"frequency_cm-1": 323, "symmetry": "B1", "allowed_in": "Raman and infrared", "gruneisen_parameter": 0.23, "slope_cm-1_per_GPa": 1.5, "kinetic_energy_and_motion": "O 88%"}, {"frequency_cm-1": 328, "symmetry": "A2", "allowed_in": "Raman", "gruneisen_parameter": 0.55, "slope_cm-1_per_GPa": 3.7, "kinetic_energy_and_motion": "O 78%, Al 22%"}, {"frequency_cm-1": 341, "symmetry": "B1", "allowed_in": "Raman and infrared", "gruneisen_parameter": 0.2, "slope_cm-1_per_GPa": 1.4, "kinetic_energy_and_motion": "O 68%, Al 25%"}, {"frequency_cm-1": 344, "symmetry": "A1", "allowed_in": "Raman and infrared", "gruneisen_parameter": 0.37, "slope_cm-1_per_GPa": 2.6, "kinetic_energy_and_motion": "O 86%"}, {"frequency_cm-1": 351, "symmetry": "A2", "allowed_in": "Raman", "gruneisen_parameter": -0.05, "slope_cm-1_per_GPa": -0.3, "kinetic_energy_and_motion": "O 49%, Al 32%, Si 18%"}, {"frequency_cm-1": 354, "symmetry": "B2", "allowed_in": "Raman and infrared", "gruneisen_parameter": 0.6, "slope_cm-1_per_GPa": 4.4, "kinetic_energy_and_motion": "O 95%"}, {"frequency_cm-1": 373, "symmetry": "A1", "allowed_in": "Raman and infrared", "gruneisen_parameter": -0.04, "slope_cm-1_per_GPa": -0.3, "kinetic_energy_and_motion": "O 66%, Al 21%"}, {"frequency_cm-1": 377, "symmetry": "B1", "allowed_in": "Raman and infrared", "gruneisen_parameter": 0.08, "slope_cm-1_per_GPa": 0.6, "kinetic_energy_and_motion": "Al 50%, O 37%"}, {"frequency_cm-1": 382, "symmetry": "A2", "allowed_in": "Raman", "gruneisen_parameter": 0.36, "slope_cm-1_per_GPa": 2.8, "kinetic_energy_and_motion": "O 78%"}, {"frequency_cm-1": 384, "symmetry": "A1", "allowed_in": "Raman and infrared", "gruneisen_parameter": -0.2, "slope_cm-1_per_GPa": -1.5, "kinetic_energy_and_motion": "O 71%, Al 27%"}, {"frequency_cm-1": 390, "symmetry": "B2", "allowed_in": "Raman and infrared", "gruneisen_parameter": 0.08, "slope_cm-1_per_GPa": 0.7, "kinetic_energy_and_motion": "O 75%, Al 21%"}, {"frequency_cm-1": 408, "symmetry": "A2", "allowed_in": "Raman", "gruneisen_parameter": 0.47, "slope_cm-1_per_GPa": 4.0, "kinetic_energy_and_motion": "O 75%"}, {"frequency_cm-1": 420, "symmetry": "B2", "allowed_in": "Raman and infrared", "gruneisen_parameter": 0.28, "slope_cm-1_per_GPa": 2.4, "kinetic_energy_and_motion": "O 65%, Al 26%"}, {"frequency_cm-1": 423, "symmetry": "A1", "allowed_in": "Raman and infrared", "gruneisen_parameter": 0.23, "slope_cm-1_per_GPa": 2.0, "kinetic_energy_and_motion": "O 67%, Al 20%"}, {"frequency_cm-1": 426, "symmetry": "A1", "allowed_in": "Raman and infrared", "gruneisen_parameter": 0.21, "slope_cm-1_per_GPa": 1.8, "kinetic_energy_and_motion": "O 74%"}, {"frequency_cm-1": 442, "symmetry": "A2", "allowed_in": "Raman", "gruneisen_parameter": 0.12, "slope_cm-1_per_GPa": 1.1, "kinetic_energy_and_motion": "O 47%, Al 41%"}, {"frequency_cm-1": 442, "symmetry": "B1", "allowed_in": "Raman and infrared", "gruneisen_parameter": 0.51, "slope_cm-1_per_GPa": 4.7, "kinetic_energy_and_motion": "O 93%"}, {"frequency_cm-1": 448, "symmetry": "B2", "allowed_in": "Raman and infrared", "gruneisen_parameter": 0.5, "slope_cm-1_per_GPa": 4.6, "kinetic_energy_and_motion": "O 86%"}, {"frequency_cm-1": 528, "symmetry": "B2", "allowed_in": "Raman and infrared", "gruneisen_parameter": 0.32, "slope_cm-1_per_GPa": 3.5, "kinetic_energy_and_motion": "O 50%, Al 44%"}, {"frequency_cm-1": 542, "symmetry": "B1", "allowed_in": "Raman and infrared", "gruneisen_parameter": 0.13, "slope_cm-1_per_GPa": 1.5, "kinetic_energy_and_motion": "Al 57%, O 34%"}, {"frequency_cm-1": 589, "symmetry": "A2", "allowed_in": "Raman", "gruneisen_parameter": 0.4, "slope_cm-1_per_GPa": 4.9, "kinetic_energy_and_motion": "Si 39%, O 31%, Al 30%"}, {"frequency_cm-1": 594, "symmetry": "B1", "allowed_in": "Raman and infrared", "gruneisen_parameter": 0.45, "slope_cm-1_per_GPa": 5.5, "kinetic_energy_and_motion": "O 57%, Si 37%"}, {"frequency_cm-1": 600, "symmetry": "B2", "allowed_in": "Raman and infrared", "gruneisen_parameter": 0.16, "slope_cm-1_per_GPa": 1.9, "kinetic_energy_and_motion": "Si 50%, O 28%, Al 22%"}, {"frequency_cm-1": 663, "symmetry": "B1", "allowed_in": "Raman and infrared", "gruneisen_parameter": 0.49, "slope_cm-1_per_GPa": 6.7, "kinetic_energy_and_motion": "Si 44%, Al 41%, O 16%"}, {"frequency_cm-1": 663, "symmetry": "A1", "allowed_in": "Raman and infrared", "gruneisen_parameter": 0.44, "slope_cm-1_per_GPa": 6.0, "kinetic_energy_and_motion": "Al 47%, Si 41%"}, {"frequency_cm-1": 667, "symmetry": "B2", "allowed_in": "Raman and infrared", "gruneisen_parameter": 0.49, "slope_cm-1_per_GPa": 6.8, "kinetic_energy_and_motion": "Al 44%, Si 39%, O 17%"}, {"frequency_cm-1": 673, "symmetry": "A1", "allowed_in": "Raman and infrared", "gruneisen_parameter": 0.5, "slope_cm-1_per_GPa": 6.8, "kinetic_energy_and_motion": "Al 47%, Si 33%, O 19%"}, {"frequency_cm-1": 676, "symmetry": "B2", "allowed_in": "Raman and infrared", "gruneisen_parameter": 0.51, "slope_cm-1_per_GPa": 7.1, "kinetic_energy_and_motion": "Al 47%, Si 32%, O 20%"}, {"frequency_cm-1": 678, "symmetry": "A2", "allowed_in": "Raman", "gruneisen_parameter": 0.48, "slope_cm-1_per_GPa": 6.7, "kinetic_energy_and_motion": "Al 47%, Si 31%, O 22%"}, {"frequency_cm-1": 682, "symmetry": "B1", "allowed_in": "Raman and infrared", "gruneisen_parameter": 0.51, "slope_cm-1_per_GPa": 7.2, "kinetic_energy_and_motion": "Al 46%, Si 30%, O 24%"}, {"frequency_cm-1": 722, "symmetry": "A1", "allowed_in": "Raman and infrared", "gruneisen_parameter": 0.48, "slope_cm-1_per_GPa": 7.1, "kinetic_energy_and_motion": "Al 38%, Si 34%, O 28%"}, {"frequency_cm-1": 751, "symmetry": "A2", "allowed_in": "Raman", "gruneisen_parameter": 0.47, "slope_cm-1_per_GPa": 7.3, "kinetic_energy_and_motion": "Al 38%, O 33%, Si 29%"}, {"frequency_cm-1": 961, "symmetry": "B1", "allowed_in": "Raman and infrared", "gruneisen_parameter": 0.28, "slope_cm-1_per_GPa": 5.4, "kinetic_energy_and_motion": "O 68%, Si 29%; stretches Si–O"}, {"frequency_cm-1": 961, "symmetry": "B2", "allowed_in": "Raman and infrared", "gruneisen_parameter": 0.28, "slope_cm-1_per_GPa": 5.5, "kinetic_energy_and_motion": "O 69%, Si 29%; stretches Si–O"}, {"frequency_cm-1": 961, "symmetry": "A1", "allowed_in": "Raman and infrared", "gruneisen_parameter": 0.27, "slope_cm-1_per_GPa": 5.4, "kinetic_energy_and_motion": "O 69%, Si 28%; stretches Si–O"}, {"frequency_cm-1": 961, "symmetry": "A2", "allowed_in": "Raman", "gruneisen_parameter": 0.27, "slope_cm-1_per_GPa": 5.3, "kinetic_energy_and_motion": "O 68%, Si 29%; stretches Si–O"}, {"frequency_cm-1": 978, "symmetry": "A1", "allowed_in": "Raman and infrared", "gruneisen_parameter": 0.25, "slope_cm-1_per_GPa": 5.0, "kinetic_energy_and_motion": "O 81%, Si 17%; stretches Si–O"}, {"frequency_cm-1": 986, "symmetry": "B2", "allowed_in": "Raman and infrared", "gruneisen_parameter": 0.28, "slope_cm-1_per_GPa": 5.7, "kinetic_energy_and_motion": "O 76%, Si 20%; stretches Si–O"}, {"frequency_cm-1": 1006, "symmetry": "A2", "allowed_in": "Raman", "gruneisen_parameter": 0.25, "slope_cm-1_per_GPa": 5.1, "kinetic_energy_and_motion": "O 78%, Si 18%; stretches Si–O"}, {"frequency_cm-1": 1029, "symmetry": "B1", "allowed_in": "Raman and infrared", "gruneisen_parameter": 0.37, "slope_cm-1_per_GPa": 7.9, "kinetic_energy_and_motion": "O 78%; stretches Si–O"}, {"frequency_cm-1": 1035, "symmetry": "A1", "allowed_in": "Raman and infrared", "gruneisen_parameter": 0.46, "slope_cm-1_per_GPa": 9.8, "kinetic_energy_and_motion": "O 77%, Si 20%; stretches Si–O"}, {"frequency_cm-1": 1045, "symmetry": "B1", "allowed_in": "Raman and infrared", "gruneisen_parameter": 0.32, "slope_cm-1_per_GPa": 6.8, "kinetic_energy_and_motion": "O 77%, Si 16%; stretches Si–O"}, {"frequency_cm-1": 1057, "symmetry": "B2", "allowed_in": "Raman and infrared", "gruneisen_parameter": 0.36, "slope_cm-1_per_GPa": 7.7, "kinetic_energy_and_motion": "O 87%; stretches Si–O"}, {"frequency_cm-1": 1061, "symmetry": "A1", "allowed_in": "Raman and infrared", "gruneisen_parameter": 0.4, "slope_cm-1_per_GPa": 8.8, "kinetic_energy_and_motion": "O 87%; stretches Si–O"}, {"frequency_cm-1": 1070, "symmetry": "A2", "allowed_in": "Raman", "gruneisen_parameter": 0.41, "slope_cm-1_per_GPa": 8.9, "kinetic_energy_and_motion": "O 84%; stretches Si–O"}, {"frequency_cm-1": 1117, "symmetry": "A2", "allowed_in": "Raman", "gruneisen_parameter": 0.36, "slope_cm-1_per_GPa": 8.2, "kinetic_energy_and_motion": "O 73%, Si 24%; stretches Si–O"}, {"frequency_cm-1": 1124, "symmetry": "B2", "allowed_in": "Raman and infrared", "gruneisen_parameter": 0.35, "slope_cm-1_per_GPa": 8.1, "kinetic_energy_and_motion": "O 75%, Si 21%; stretches Si–O"}, {"frequency_cm-1": 1127, "symmetry": "B1", "allowed_in": "Raman and infrared", "gruneisen_parameter": 0.33, "slope_cm-1_per_GPa": 7.7, "kinetic_energy_and_motion": "O 78%, Si 19%; stretches Si–O"}], "bulk_modulus_GPa": 49, "percent_change_of_axes_for_1_percent_of_volume": {"a": 0.74, "b": 0.13, "c": 0.13}}, "measured": ["Measured: bulk modulus 42 GPa (ABW framework type zeolite, orthorhombic, 298 K, third-order Birch-Murnaghan fit, synchrotron powder X-ray diffraction).", "Measured: bulk modulus 42 GPa (293 K, synchrotron powder diffraction to 10 GPa)."], "ground_state": {"method": "r²SCAN", "program": "dft", "energy_above_hull_meV_per_atom": 0, "magnetic_order": "none"}, "notes_on_the_results": {"notes": ["A separate calculation of its harmonic spectrum, by frozen waves, found no imaginary mode at its own wavevectors."]}, "run_times": {"this_property": ["r²SCAN relaxation in a fixed cell, 6 runs (28 atoms, 90 k-points): from 17 s (1 step) to 48 s (6 steps) on 16 vCPUs (AMD EPYC), summing to 3.6 min.", "r²SCAN DFPT Γ-point phonons with their ground state, 3 runs (28 atoms, 24 k-points): 36 s to 3.3 min each on 16 vCPUs, summing to 5.2 min.", "Together these used 2.3 vCPU-hours."]}}